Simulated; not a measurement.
{"material": "amorphous Si₀.₈Ti₀.₂O₂ on Ge", "family": "amorphous insulators on silicon, germanium and other cubic channels", "design": {"channel": "Ge", "host": "Si", "guest": "Ti", "share": 0.2, "nitrogen": 0}, "what": "one periodic stack of amorphous Si₀.₈Ti₀.₂O₂ and Ge(001), with two interfaces", "formula": "Ti9Ge88O106Si36", "method": "A stack is periodic, with two abrupt interfaces on Ge(001), and has no native oxide, interlayer, hydrogen or fixed charge. The insulator has just enough extra anions to take the electrons of the faces' cut bonds. The insulator was melted and quenched between the faces by the learned potential PET-MAD, with every mass set to 25 u, under restraints that keep the channel whole, its back bonds free of anions, the anions apart and the film unpolarised. Then r²SCAN relaxed it for up to about eight steps at one k-point, with the channel's inner planes held, and lined up the two sides by the potentials at their atoms. The insulator's edges are medians over 6 cells of the glass alone, which PET-MAD quenched and r²SCAN relaxed. They are from PBE0 with 1/ε∞ of exact exchange, in one snapshot of PET-MAD's zero-point and 300 K vibrations. The channel's edges are HSE06's at r²SCAN's lattice, with the valence edge raised as spin–orbit coupling raises r²SCAN's. The code is our DFT code, but for the channel's lattice and spin–orbit shift and the glass's ε∞, which are VASP's.", "check_against_measurements": {"summary": "This method failed its check, against internal photoemission from one group on 12 channels and photoemission from seven groups on silicon. Between channels, a change in the insulator's conduction edge over the channel's valence edge was 0.68 eV off (root mean square), where 0.5 was allowed and predicting no change gives 0.70. A change of insulator was 0.69 eV off for electrons, against 0.64, and 0.87 for holes, against 0.92. Without silica, both were about twice as far off as predicting no change. Against internal photoemission, the conduction edges of insulators other than silica lay 0.5 eV too low on silicon, on average, and 0.5 eV too high on germanium. Barriers for holes were 0.7 eV too high on average, and Al₂O₃'s and HfO₂'s on silicon 0.9 to 2.3 eV too high. Nine of the alloy channels weren't compared, SiGe among them. The channel's gap, which the barrier for electrons subtracts, is unchecked, as are the density, the permittivity and the bonds.", "properties": {}}, "caveats": ["The potential feels no long-range field, and it sets where the ions near the interface end up, and so the interface's dipole. Melting eight pairs again in r²SCAN moved their mean barriers by up to 0.7 eV, and the standard errors leave that out.", "A stack has a gap if r²SCAN gives it over 0.3 eV at its one k-point. The others are averaged in, and the mean is unsound if they are the majority.", "By our own rule, a cell is partly crystallised if its cations' strongest Bragg peak is over half a perfect crystal's. Glassy ones have 0.15 to 0.4 of it, and some lie between.", "The hybrid's gaps of these glasses can miss those of real films by about 2 eV either way. Silica's is 9.9 eV against a measured 8.9 (Afanas'ev and Stesmans, 2000)."], "this_stack": {"electron_barrier_ev": 2.61, "hole_barrier_ev": 4.53, "r2scan_gap_at_one_k_point_ev": 0.578}, "mean_of_all_stacks": {"electron_barrier_ev": 2.735, "hole_barrier_ev": 4.405, "percent_with_a_gap": 80.0}, "partly_crystallised": false, "strongest_bragg_peak_of_the_cations": 0.207, "mean_atom_of_the_channel_faces": {"bonds_to_insulator_anions": 2.0, "bonds_to_insulator_cations": 0.0, "bonds_along_the_face": 0.0, "share_with_under_four_bonds": 0.125}, "largest_force_left_ev_angstrom": 0.126, "quench_ps": 13.8, "structure_from_learned_potential": {"lattice_angstrom": [[11.361, 0.0, 0.0], [0.0, 11.361, 0.0], [0.0, 0.0, 32.979]], "sites_fractional": [["Ge", 0.9838, 0.9617, 0.4276], ["Ge", 0.2634, 0.2874, 0.419], ["Ge", 0.9969, 0.5004, 0.4412], ["Ge", 0.2171, 0.7149, 0.436], ["Ge", 0.4385, 0.0258, 0.4363], ["Ge", 0.7766, 0.2738, 0.4209], ["Ge", 0.482, 0.4694, 0.4309], ["Ge", 0.7718, 0.7625, 0.4283], ["Ge", 0.1121, 0.3974, 0.3864], ["Ge", 0.3601, 0.1345, 0.3799], ["Ge", 0.1258, 0.8579, 0.3863], ["Ge", 0.3724, 0.6224, 0.3922], ["Ge", 0.6196, 0.3725, 0.3846], ["Ge", 0.8809, 0.1141, 0.3874], ["Ge", 0.6043, 0.8797, 0.3969], ["Ge", 0.8816, 0.6187, 0.3884], ["Ge", 0.0022, 0.2512, 0.3457], ["Ge", 0.2421, 0.9938, 0.3435], ["Ge", 0.9979, 0.7433, 0.3434], ["Ge", 0.2506, 0.5063, 0.3446], ["Ge", 0.5004, 0.2474, 0.342], ["Ge", 0.7389, 0.9953, 0.3477], ["Ge", 0.4978, 0.7498, 0.3484], ["Ge", 0.7502, 0.5019, 0.3452], ["Ge", 0.125, 0.125, 0.3014], ["Ge", 0.375, 0.375, 0.3014], ["Ge", 0.125, 0.625, 0.3014], ["Ge", 0.375, 0.875, 0.3014], ["Ge", 0.625, 0.125, 0.3014], ["Ge", 0.875, 0.375, 0.3014], ["Ge", 0.625, 0.625, 0.3014], ["Ge", 0.875, 0.875, 0.3014], ["Ge", 0.0, 0.0, 0.2584], ["Ge", 0.25, 0.25, 0.2584], ["Ge", 0.0, 0.5, 0.2584], ["Ge", 0.25, 0.75, 0.2584], ["Ge", 0.5, 0.0, 0.2584], ["Ge", 0.75, 0.25, 0.2584], ["Ge", 0.5, 0.5, 0.2584], ["Ge", 0.75, 0.75, 0.2584], ["Ge", 0.125, 0.375, 0.2153], ["Ge", 0.375, 0.125, 0.2153], ["Ge", 0.125, 0.875, 0.2153], ["Ge", 0.375, 0.625, 0.2153], ["Ge", 0.625, 0.375, 0.2153], ["Ge", 0.875, 0.125, 0.2153], ["Ge", 0.625, 0.875, 0.2153], ["Ge", 0.875, 0.625, 0.2153], ["Ge", 0.0, 0.25, 0.1722], ["Ge", 0.25, 0.0, 0.1722], ["Ge", 0.0, 0.75, 0.1722], ["Ge", 0.25, 0.5, 0.1722], ["Ge", 0.5, 0.25, 0.1722], ["Ge", 0.75, 0.0, 0.1722], ["Ge", 0.5, 0.75, 0.1722], ["Ge", 0.75, 0.5, 0.1722], ["Ge", 0.125, 0.125, 0.1292], ["Ge", 0.375, 0.375, 0.1292], ["Ge", 0.125, 0.625, 0.1292], ["Ge", 0.375, 0.875, 0.1292], ["Ge", 0.625, 0.125, 0.1292], ["Ge", 0.875, 0.375, 0.1292], ["Ge", 0.625, 0.625, 0.1292], ["Ge", 0.875, 0.875, 0.1292], ["Ge", 0.9992, 0.0069, 0.0829], ["Ge", 0.2571, 0.2407, 0.0876], ["Ge", 0.0084, 0.4986, 0.0899], ["Ge", 0.2592, 0.7474, 0.0846], ["Ge", 0.504, 0.9947, 0.0841], ["Ge", 0.7509, 0.2457, 0.0847], ["Ge", 0.5048, 0.496, 0.0862], ["Ge", 0.7603, 0.7419, 0.0846], ["Ge", 0.1344, 0.374, 0.0509], ["Ge", 0.3807, 0.1284, 0.0406], ["Ge", 0.1403, 0.8831, 0.0435], ["Ge", 0.3964, 0.6259, 0.0421], ["Ge", 0.6124, 0.3579, 0.0411], ["Ge", 0.8638, 0.1273, 0.0357], ["Ge", 0.6494, 0.8823, 0.0424], ["Ge", 0.9001, 0.6119, 0.0404], ["Ge", 0.9694, 0.3111, 0.0099], ["Ge", 0.2626, 0.0075, 0.9961], ["Ge", 0.0116, 0.7674, 0.0013], ["Ge", 0.2728, 0.4785, 0.0093], ["Ge", 0.47, 0.2717, 0.9921], ["Ge", 0.6831, 0.056, 0.9947], ["Ge", 0.5678, 0.7155, 0.0037], ["Ge", 0.7205, 0.4638, 0.9887], ["O", 0.6171, 0.6436, 0.5348], ["O", 0.9109, 0.8818, 0.9884], ["O", 0.5297, 0.7612, 0.954], ["O", 0.3239, 0.8571, 0.8246], ["O", 0.0806, 0.5272, 0.6104], ["Ti", 0.4845, 0.2072, 0.8901], ["Ti", 0.6432, 0.0004, 0.7686], ["O", 0.057, 0.1071, 0.7788], ["O", 0.9836, 0.3189, 0.8068], ["Si", 0.5937, 0.641, 0.8025], ["O", 0.5744, 0.1409, 0.6447], ["O", 0.3624, 0.3821, 0.9804], ["O", 0.9938, 0.9948, 0.5924], ["Ti", 0.8035, 0.0655, 0.8912], ["O", 0.1898, 0.0775, 0.9553], ["O", 0.5934, 0.856, 0.568], ["Si", 0.1145, 0.3789, 0.8097], ["O", 0.0909, 0.262, 0.7191], ["Ti", 0.9218, 0.1707, 0.7967], ["O", 0.4972, 0.0475, 0.7379], ["O", 0.1003, 0.2848, 0.5885], ["O", 0.6862, 0.6154, 0.9928], ["O", 0.7576, 0.8871, 0.7827], ["O", 0.2047, 0.0665, 0.5914], ["O", 0.2275, 0.007, 0.8783], ["O", 0.1127, 0.6591, 0.8315], ["O", 0.9239, 0.3695, 0.8932], ["Si", 0.3595, 0.7853, 0.7836], ["Si", 0.4932, 0.946, 0.5525], ["Si", 0.5921, 0.0262, 0.8434], ["Ti", 0.6892, 0.8018, 0.6509], ["O", 0.299, 0.2678, 0.5516], ["Si", 0.4895, 0.1775, 0.6081], ["O", 0.6301, 0.1166, 0.8838], ["O", 0.0541, 0.4903, 0.7056], ["Si", 0.3589, 0.0108, 0.7292], ["Si", 0.345, 0.9383, 0.8636], ["O", 0.6502, 0.7276, 0.8358], ["O", 0.8015, 0.9076, 0.6347], ["O", 0.1518, 0.8837, 0.5409], ["O", 0.5476, 0.9304, 0.8061], ["O", 0.7322, 0.9752, 0.9492], ["O", 0.3439, 0.8805, 0.7474], ["O", 0.0413, 0.682, 0.7539], ["O", 0.3562, 0.4726, 0.5845], ["Si", 0.7777, 0.1249, 0.7067], ["O", 0.3659, 0.2437, 0.624], ["O", 0.1384, 0.1379, 0.5233], ["O", 0.0886, 0.1932, 0.896], ["O", 0.3159, 0.0406, 0.4728], ["O", 0.7037, 0.9358, 0.8597], ["O", 0.3726, 0.0104, 0.6802], ["O", 0.8699, 0.2703, 0.5151], ["O", 0.1681, 0.2099, 0.4513], ["O", 0.6962, 0.6279, 0.7687], ["O", 0.5631, 0.1234, 0.4486], ["O", 0.8654, 0.1204, 0.6683], ["O", 0.6897, 0.0094, 0.7071], ["O", 0.0763, 0.7407, 0.9529], ["Si", 0.1855, 0.1899, 0.5659], ["O", 0.7201, 0.3522, 0.8583], ["O", 0.8753, 0.111, 0.8446], ["O", 0.4487, 0.0425, 0.8594], ["Si", 0.0224, 0.3965, 0.6058], ["Si", 0.7792, 0.1716, 0.5306], ["O", 0.8646, 0.1759, 0.9259], ["O", 0.8298, 0.1199, 0.7528], ["Si", 0.1209, 0.57, 0.8695], ["O", 0.5607, 0.5079, 0.4749], ["Si", 0.7464, 0.8306, 0.8274], ["Si", 0.1264, 0.9457, 0.5853], ["O", 0.7659, 0.0644, 0.4954], ["O", 0.0282, 0.3077, 0.961], ["Ti", 0.8642, 0.0423, 0.6183], ["Si", 0.1916, 0.6574, 0.9461], ["Si", 0.0016, 0.6213, 0.7119], ["O", 0.2033, 0.2792, 0.7916], ["O", 0.3768, 0.8709, 0.5449], ["O", 0.87, 0.7763, 0.8434], ["O", 0.7782, 0.5562, 0.8793], ["O", 0.1114, 0.613, 0.4511], ["Si", 0.3811, 0.335, 0.5845], ["Si", 0.6193, 0.3759, 0.8241], ["Ti", 0.1297, 0.6763, 0.6287], ["Si", 0.6232, 0.096, 0.4921], ["O", 0.5399, 0.9914, 0.5085], ["O", 0.479, 0.7071, 0.7844], ["Si", 0.1808, 0.0935, 0.4793], ["O", 0.9878, 0.4678, 0.4943], ["O", 0.6644, 0.7114, 0.6955], ["Si", 0.1553, 0.1896, 0.7564], ["Si", 0.2624, 0.798, 0.5305], ["O", 0.3882, 0.9406, 0.9726], ["Si", 0.9998, 0.3601, 0.7], ["O", 0.6819, 0.4747, 0.7115], ["O", 0.6491, 0.1132, 0.8074], ["O", 0.8737, 0.4682, 0.0083], ["O", 0.2642, 0.6846, 0.7736], ["O", 0.7631, 0.4768, 0.5148], ["Si", 0.4041, 0.8222, 0.9455], ["O", 0.5105, 0.3003, 0.8449], ["Si", 0.8875, 0.4117, 0.5237], ["O", 0.1343, 0.4896, 0.7798], ["Ti", 0.8721, 0.6792, 0.8867], ["O", 0.2816, 0.6359, 0.6353], ["Si", 0.7324, 0.3567, 0.7328], ["O", 0.8798, 0.8616, 0.4483], ["O", 0.2723, 0.7712, 0.4824], ["O", 0.5561, 0.8844, 0.6512], ["O", 0.4707, 0.6721, 0.5933], ["Si", 0.671, 0.5721, 0.4973], ["O", 0.0506, 0.699, 0.6748], ["O", 0.8616, 0.6173, 0.7111], ["O", 0.8771, 0.3547, 0.7267], ["O", 0.6408, 0.2112, 0.521], ["O", 0.5241, 0.2501, 0.9423], ["O", 0.6925, 0.2413, 0.7076], ["O", 0.3039, 0.7319, 0.9616], ["O", 0.2613, 0.6751, 0.5572], ["O", 0.0024, 0.5929, 0.8951], ["Si", 0.5948, 0.7145, 0.5755], ["Si", 0.9785, 0.2592, 0.918], ["Ti", 0.5344, 0.0207, 0.6782], ["O", 0.9196, 0.418, 0.5717], ["O", 0.4726, 0.0586, 0.5811], ["O", 0.5201, 0.2949, 0.5803], ["O", 0.2222, 0.6157, 0.9004], ["O", 0.9791, 0.3494, 0.6508], ["O", 0.6848, 0.3484, 0.78], ["Si", 0.3446, 0.6125, 0.592], ["O", 0.2619, 0.1055, 0.7429], ["O", 0.8162, 0.7513, 0.9321], ["Si", 0.139, 0.631, 0.7845], ["O", 0.141, 0.4348, 0.8546], ["O", 0.3733, 0.3663, 0.4474], ["Si", 0.7241, 0.6088, 0.7215], ["O", 0.7344, 0.4124, 0.939], ["O", 0.8648, 0.3912, 0.4327], ["Si", 0.7905, 0.4208, 0.8933], ["O", 0.6925, 0.6944, 0.6102], ["O", 0.7342, 0.6687, 0.4688], ["O", 0.3249, 0.2009, 0.9018], ["O", 0.3926, 0.8498, 0.8982], ["Si", 0.2078, 0.1212, 0.9081], ["O", 0.7954, 0.1262, 0.5764], ["O", 0.1427, 0.8332, 0.6149], ["O", 0.9094, 0.949, 0.9067], ["O", 0.5686, 0.5102, 0.8205], ["O", 0.0786, 0.9999, 0.4673], ["Si", 0.8451, 0.8856, 0.9447], ["O", 0.1731, 0.5447, 0.9751]]}, "structure_after_r2scan": {"lattice_angstrom": [[11.361, 0.0, 0.0], [0.0, 11.361, 0.0], [0.0, 0.0, 32.979]], "sites_fractional": [["Ge", 0.9819, 0.9662, 0.4267], ["Ge", 0.2637, 0.2915, 0.4193], ["Ge", 0.9925, 0.5038, 0.4399], ["Ge", 0.213, 0.7189, 0.4354], ["Ge", 0.4381, 0.0302, 0.435], ["Ge", 0.7755, 0.2805, 0.4181], ["Ge", 0.4812, 0.4741, 0.4285], ["Ge", 0.7672, 0.7706, 0.4293], ["Ge", 0.1106, 0.3976, 0.3874], ["Ge", 0.3569, 0.1378, 0.3797], ["Ge", 0.1223, 0.8605, 0.3864], ["Ge", 0.3688, 0.6263, 0.3923], ["Ge", 0.616, 0.3748, 0.3829], ["Ge", 0.879, 0.1171, 0.3874], ["Ge", 0.5996, 0.8803, 0.3973], ["Ge", 0.8743, 0.625, 0.3893], ["Ge", 0.0029, 0.2525, 0.3453], ["Ge", 0.2418, 0.9932, 0.3432], ["Ge", 0.9965, 0.7427, 0.3431], ["Ge", 0.2489, 0.5061, 0.3446], ["Ge", 0.499, 0.2465, 0.3411], ["Ge", 0.7375, 0.996, 0.3479], ["Ge", 0.4968, 0.75, 0.3477], ["Ge", 0.7508, 0.5031, 0.3443], ["Ge", 0.125, 0.125, 0.3014], ["Ge", 0.375, 0.375, 0.3014], ["Ge", 0.125, 0.625, 0.3014], ["Ge", 0.375, 0.875, 0.3014], ["Ge", 0.625, 0.125, 0.3014], ["Ge", 0.875, 0.375, 0.3014], ["Ge", 0.625, 0.625, 0.3014], ["Ge", 0.875, 0.875, 0.3014], ["Ge", 0.0, 0.0, 0.2584], ["Ge", 0.25, 0.25, 0.2584], ["Ge", 0.0, 0.5, 0.2584], ["Ge", 0.25, 0.75, 0.2584], ["Ge", 0.5, 0.0, 0.2584], ["Ge", 0.75, 0.25, 0.2584], ["Ge", 0.5, 0.5, 0.2584], ["Ge", 0.75, 0.75, 0.2584], ["Ge", 0.125, 0.375, 0.2153], ["Ge", 0.375, 0.125, 0.2153], ["Ge", 0.125, 0.875, 0.2153], ["Ge", 0.375, 0.625, 0.2153], ["Ge", 0.625, 0.375, 0.2153], ["Ge", 0.875, 0.125, 0.2153], ["Ge", 0.625, 0.875, 0.2153], ["Ge", 0.875, 0.625, 0.2153], ["Ge", 0.0, 0.25, 0.1722], ["Ge", 0.25, 0.0, 0.1722], ["Ge", 0.0, 0.75, 0.1722], ["Ge", 0.25, 0.5, 0.1722], ["Ge", 0.5, 0.25, 0.1722], ["Ge", 0.75, 0.0, 0.1722], ["Ge", 0.5, 0.75, 0.1722], ["Ge", 0.75, 0.5, 0.1722], ["Ge", 0.125, 0.125, 0.1292], ["Ge", 0.375, 0.375, 0.1292], ["Ge", 0.125, 0.625, 0.1292], ["Ge", 0.375, 0.875, 0.1292], ["Ge", 0.625, 0.125, 0.1292], ["Ge", 0.875, 0.375, 0.1292], ["Ge", 0.625, 0.625, 0.1292], ["Ge", 0.875, 0.875, 0.1292], ["Ge", 0.9983, 0.0077, 0.0831], ["Ge", 0.2555, 0.2411, 0.0877], ["Ge", 0.0079, 0.4987, 0.0899], ["Ge", 0.2574, 0.7491, 0.0849], ["Ge", 0.5031, 0.9948, 0.0843], ["Ge", 0.7488, 0.2465, 0.0848], ["Ge", 0.5026, 0.4974, 0.0864], ["Ge", 0.7585, 0.7429, 0.0847], ["Ge", 0.1317, 0.3729, 0.0504], ["Ge", 0.3761, 0.1254, 0.0404], ["Ge", 0.1346, 0.8805, 0.0431], ["Ge", 0.3922, 0.6277, 0.0424], ["Ge", 0.6087, 0.3587, 0.0416], ["Ge", 0.8586, 0.1241, 0.036], ["Ge", 0.6485, 0.8849, 0.0425], ["Ge", 0.8991, 0.6133, 0.0408], ["Ge", 0.9633, 0.3115, 0.0107], ["Ge", 0.255, 0.0059, 0.9969], ["Ge", 0.0056, 0.7666, 0.0003], ["Ge", 0.2695, 0.4803, 0.01], ["Ge", 0.4652, 0.2711, 0.9935], ["Ge", 0.6769, 0.0578, 0.995], ["Ge", 0.5618, 0.7207, 0.0044], ["Ge", 0.7146, 0.4678, 0.9903], ["O", 0.6006, 0.644, 0.5332], ["O", 0.9065, 0.8823, 0.9873], ["O", 0.5243, 0.7639, 0.9543], ["O", 0.3059, 0.8631, 0.8251], ["O", 0.0751, 0.5268, 0.6122], ["Ti", 0.472, 0.2085, 0.8912], ["Ti", 0.6278, 0.0005, 0.7691], ["O", 0.0462, 0.105, 0.7793], ["O", 0.9729, 0.3181, 0.8057], ["Si", 0.5748, 0.6419, 0.8023], ["O", 0.5684, 0.1372, 0.6445], ["O", 0.3598, 0.3829, 0.982], ["O", 0.9843, 0.9973, 0.5931], ["Ti", 0.7918, 0.0647, 0.8912], ["O", 0.1789, 0.0823, 0.9578], ["O", 0.584, 0.8574, 0.567], ["Si", 0.1042, 0.3773, 0.8092], ["O", 0.0734, 0.2606, 0.7193], ["Ti", 0.911, 0.1695, 0.7966], ["O", 0.4834, 0.0475, 0.7372], ["O", 0.0895, 0.2834, 0.5893], ["O", 0.68, 0.6192, 0.9944], ["O", 0.7416, 0.8867, 0.7832], ["O", 0.1955, 0.0667, 0.5934], ["O", 0.2162, 0.0053, 0.8819], ["O", 0.0925, 0.6544, 0.833], ["O", 0.9081, 0.3654, 0.8916], ["Si", 0.3408, 0.7894, 0.7844], ["Si", 0.4851, 0.9492, 0.5517], ["Si", 0.5784, 0.0265, 0.8442], ["Ti", 0.6795, 0.8, 0.6492], ["O", 0.2899, 0.2714, 0.5542], ["Si", 0.4829, 0.1781, 0.6085], ["O", 0.6181, 0.1165, 0.8843], ["O", 0.0374, 0.4888, 0.7072], ["Si", 0.3453, 0.0113, 0.7282], ["Si", 0.3323, 0.9387, 0.865], ["O", 0.6337, 0.7269, 0.8356], ["O", 0.7904, 0.9099, 0.6345], ["O", 0.1423, 0.8832, 0.5424], ["O", 0.5311, 0.9326, 0.8066], ["O", 0.7231, 0.9739, 0.9495], ["O", 0.3296, 0.8824, 0.7475], ["O", 0.0194, 0.6773, 0.756], ["O", 0.3482, 0.4747, 0.5881], ["Si", 0.764, 0.1241, 0.7072], ["O", 0.3612, 0.2441, 0.626], ["O", 0.1386, 0.1339, 0.5243], ["O", 0.0761, 0.1922, 0.8977], ["O", 0.3139, 0.0422, 0.4711], ["O", 0.6893, 0.9345, 0.86], ["O", 0.3621, 0.007, 0.6793], ["O", 0.8633, 0.2765, 0.5156], ["O", 0.1733, 0.2223, 0.4552], ["O", 0.674, 0.6309, 0.7674], ["O", 0.5611, 0.128, 0.4483], ["O", 0.8512, 0.1224, 0.6686], ["O", 0.6771, 0.0076, 0.7078], ["O", 0.0722, 0.7402, 0.9523], ["Si", 0.1778, 0.1896, 0.5672], ["O", 0.7009, 0.3565, 0.8597], ["O", 0.8628, 0.1117, 0.8447], ["O", 0.436, 0.0428, 0.8612], ["Si", 0.0141, 0.3975, 0.6061], ["Si", 0.7726, 0.1777, 0.5307], ["O", 0.8521, 0.1739, 0.9265], ["O", 0.8191, 0.1197, 0.7528], ["Si", 0.1081, 0.5644, 0.8706], ["O", 0.5677, 0.5137, 0.4705], ["Si", 0.7315, 0.8287, 0.8278], ["Si", 0.1167, 0.9462, 0.5866], ["O", 0.7604, 0.0703, 0.4958], ["O", 0.0112, 0.3145, 0.9606], ["Ti", 0.8535, 0.0451, 0.6184], ["Si", 0.186, 0.6547, 0.9458], ["Si", 0.9842, 0.6194, 0.7131], ["O", 0.1924, 0.2776, 0.7908], ["O", 0.3677, 0.8757, 0.5443], ["O", 0.8549, 0.774, 0.8436], ["O", 0.767, 0.5583, 0.8798], ["O", 0.1071, 0.6162, 0.4494], ["Si", 0.3737, 0.3371, 0.5869], ["Si", 0.6024, 0.3771, 0.8245], ["Ti", 0.1195, 0.6766, 0.631], ["Si", 0.6178, 0.1015, 0.4922], ["O", 0.5344, 0.997, 0.5085], ["O", 0.4579, 0.7078, 0.7858], ["Si", 0.1809, 0.0986, 0.4792], ["O", 0.9838, 0.4714, 0.4935], ["O", 0.649, 0.7079, 0.6932], ["Si", 0.1415, 0.1888, 0.7558], ["Si", 0.254, 0.7999, 0.5309], ["O", 0.3773, 0.94, 0.9712], ["Si", 0.9832, 0.3593, 0.6999], ["O", 0.6642, 0.4725, 0.7117], ["O", 0.6354, 0.1128, 0.8079], ["O", 0.8683, 0.4696, 0.0094], ["O", 0.2418, 0.6925, 0.7748], ["O", 0.7599, 0.4864, 0.5159], ["Si", 0.3972, 0.8206, 0.9451], ["O", 0.4945, 0.299, 0.8446], ["Si", 0.8831, 0.4181, 0.5233], ["O", 0.1266, 0.4896, 0.7804], ["Ti", 0.8648, 0.6778, 0.8873], ["O", 0.2727, 0.6412, 0.6369], ["Si", 0.7157, 0.3554, 0.7333], ["O", 0.8765, 0.8696, 0.4482], ["O", 0.263, 0.772, 0.4831], ["O", 0.5464, 0.8824, 0.65], ["O", 0.4636, 0.6743, 0.5946], ["Si", 0.6686, 0.5794, 0.4967], ["O", 0.0379, 0.6983, 0.6769], ["O", 0.8441, 0.6154, 0.7112], ["O", 0.8599, 0.3536, 0.7261], ["O", 0.634, 0.2166, 0.5212], ["O", 0.5152, 0.25, 0.9428], ["O", 0.6754, 0.238, 0.7092], ["O", 0.2995, 0.7277, 0.9609], ["O", 0.256, 0.6775, 0.5581], ["O", 0.9916, 0.5851, 0.8975], ["Si", 0.5849, 0.7156, 0.5741], ["Si", 0.9641, 0.2594, 0.9182], ["Ti", 0.5239, 0.0172, 0.6777], ["O", 0.9153, 0.4239, 0.5714], ["O", 0.4641, 0.0608, 0.5809], ["O", 0.5123, 0.2968, 0.5812], ["O", 0.2124, 0.6116, 0.9], ["O", 0.9659, 0.3511, 0.6507], ["O", 0.6699, 0.3493, 0.7808], ["Si", 0.3367, 0.6157, 0.5937], ["O", 0.248, 0.107, 0.7405], ["O", 0.8083, 0.7497, 0.9327], ["Si", 0.1209, 0.6306, 0.7858], ["O", 0.1295, 0.4302, 0.8547], ["O", 0.3765, 0.3693, 0.4463], ["Si", 0.7059, 0.6073, 0.7207], ["O", 0.7277, 0.4154, 0.9404], ["O", 0.8528, 0.4004, 0.4342], ["Si", 0.7771, 0.4224, 0.8938], ["O", 0.6863, 0.6955, 0.6078], ["O", 0.7371, 0.6814, 0.472], ["O", 0.3128, 0.2019, 0.9032], ["O", 0.384, 0.8458, 0.8975], ["Si", 0.1961, 0.1222, 0.9103], ["O", 0.7867, 0.1311, 0.5767], ["O", 0.1299, 0.8337, 0.6166], ["O", 0.8976, 0.9476, 0.906], ["O", 0.5511, 0.5111, 0.8204], ["O", 0.0767, 0.0097, 0.4657], ["Si", 0.8359, 0.8847, 0.9445], ["O", 0.1684, 0.5432, 0.9753]]}, "definitions": "The barrier for holes is the channel's valence edge less the insulator's, and that for electrons is the insulator's conduction edge less the channel's. By our own rule, the glass's valence edge passes over one filled level for every 20 anions, which in oxides usually puts it 0.2 to 0.7 eV under the highest, and with nitrogen can put it further. Its conduction edge passes over up to as many empty levels that are spread over fewer than ten atoms.", "run_times": ["r²SCAN and HSE06 on the channel's crystal in our DFT code (8 atoms): 44 s on 16 vCPUs (Intel Xeon).", "melt, quench and vibrations of the glass with PET-MAD, 6 runs (120 atoms): 1,881 to 2,859 s each on 4 vCPUs (AMD EPYC).", "r²SCAN relaxation of the glass in our DFT code, 6 runs (120 atoms): 203 to 392 s each on 16 vCPUs (AMD EPYC).", "levels of the glass in our DFT code, once with HSE06 and twice with dielectric-dependent PBE0, 6 runs (120 atoms): 291 to 526 s each on 16 vCPUs (AMD EPYC, Intel Xeon).", "melt and quench of the insulator on the channel with PET-MAD, 10 runs (239 atoms): 652 to 1,787 s each on 16 vCPUs (AMD EPYC, Intel Xeon).", "r²SCAN relaxation of the stack in our DFT code, 10 runs (239 atoms): 245 to 941 s each on 16 vCPUs (AMD EPYC, Intel Xeon)."]}